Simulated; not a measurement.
{"formula": "Ho2RhGe2", "space_group": "C2/m", "property": "electric field gradients and quadrupole couplings", "method": {"name": "r²SCAN", "program": "our DFT code", "known_error": "In our tests on 74 crystals, 83 quadrupole couplings of various elements lay typically 10% from the measured ones, and within 25% four times in five, though small ones can be far off."}, "notes": ["The gradients are for atoms at rest. Vzz is the tensor's principal value of largest size. A coupling is the size of eQVzz/h, for the isotope's tabulated quadrupole moment Q (Stone, IAEA, INDC(NDS)-0833, 2021). A site's number counts its element's sites in the structure's order.", "In our tests on five metals of lanthanides with 4f in the core, each relaxed in both codes, our DFT code's and VASP's gradients at atoms other than the lanthanide and Pt differed by up to a quarter, and small ones and their asymmetries by more.", "Any hyperfine field from the 4f moments of Ho is left out.", "The remaining notes are on the crystal's structure and ground state.", "Ho is calculated as trivalent, with its 4f electrons held in the core, so their moment and levels are left out. Its PAW file is pslibrary's, regenerated with an added f projector that was set by agreement with VASP."], "caution": "Some of these results are doubtful; see the notes after them.", "structure": {"cell": {"a": 10.405, "b": 4.264, "c": 10.217, "beta": 117.02}, "sites": [["Ho", "4i", 0.0102, 0, 0.3315], ["Ho", "4i", 0.1885, 0, 0.1169], ["Rh", "4i", 0.272, 0, 0.6586], ["Ge", "4i", 0.3563, 0, 0.4419], ["Ge", "4i", 0.4793, 0, 0.1157]], "relaxed_in": "r²SCAN", "starting_structure": "a calculated one from the Materials Project"}, "values": {"sites": {"Ho1": {"Vzz_1e21_V_per_m2": null}, "Ho2": {"Vzz_1e21_V_per_m2": null}, "Rh": {"Vzz_1e21_V_per_m2": 8.69, "asymmetry": 0.34}, "Ge1": {"Vzz_1e21_V_per_m2": 9.46, "asymmetry": 0.92, "Vzz_axis": "at 72° to its shortest bond (to Rh)", "isotope": "73Ge", "quadrupole_coupling_size_MHz": 44.8, "highest_NQR_line_MHz": 6.93}, "Ge2": {"Vzz_1e21_V_per_m2": 9.33, "asymmetry": 0.0, "Vzz_axis": "towards a neighbouring Ge", "isotope": "73Ge", "quadrupole_coupling_size_MHz": 44.2, "highest_NQR_line_MHz": 7.37}}}, "ground_state": {"method": "r²SCAN", "program": "our DFT code", "energy_above_hull_meV_per_atom": 0, "magnetic_order_without_4f_moments": "none"}, "notes_on_the_results": {"notes": ["In 10²¹ V/m², Vzz comes out as −7.98 (asymmetry 0.55) at Ho1 and −6.33 (asymmetry 0.61) at Ho2. That isn't given as a value, since the 4f electrons are frozen as a round shell, which leaves out their own gradient.", "By Löwdin's projections, Ge1's p orbital along the axis of Vzz holds 0.90 electrons, and the two across it 1.05 each on average; Ge2's p orbital along the axis of Vzz holds 0.89 electrons, and the two across it 1.13 each on average. These counts move charge from anions to cations, so they compare only between sites with like neighbours, and to about 0.03 electron. In our tests such counts followed large changes of a gradient, but not always those of about 10%.", "At Rh, a coarser mesh of k-points may change the gradient by up to a quarter, or by 0.04 × 10²¹ V/m² where it is small.", "Where the asymmetry is near 1, Vzz's sign and axis say little."]}, "run_times": {"this_property": ["Our DFT code, r²SCAN single point with electric field gradients, 2 runs (10 atoms): 21 s (960 k-points) and 47 s (2,304 k-points) on 16 vCPUs (AMD EPYC).", "Our DFT code, r²SCAN single point (10 atoms, 480 k-points): 22 s on 16 vCPUs (AMD EPYC).", "Together these used 24 vCPU-minutes."]}}